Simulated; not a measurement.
{"formula": "NdN", "space_group": "Fm-3m", "property": "infrared spectrum", "method": {"name": "r²SCAN, from the harmonic vibrations at Γ and the Born charges", "program": "our DFT code", "known_error": "In our tests of r²SCAN on 200 measured infrared and Raman lines of 41 crystals, half of the frequencies were within 1.6% and nine in ten within 7%, soft ones worst, but no intensity was compared with a measurement; none of those tests used our PAW files with 4f in the core."}, "notes": ["In our runs in r²SCAN the transverse optical mode of such rare-earth nitrides was soft, and imaginary in LaN, NdN and SmN, whose measured structures are cubic. Other calculations also find cubic LaN unstable at 0 K, but stable at 500 K (Chen et al., arXiv:2104.12879). So the real mode may be much stiffer at room temperature, and any value that rests on it is doubtful.", "By symmetry, the optical modes are T1u, seen in infrared spectra alone.", "The remaining notes are on the crystal's structure and ground state.", "Nd is calculated as trivalent, with its 4f electrons held in the core, so their moment and levels are left out. Its PAW file is pslibrary's, regenerated with an added f projector that was set by agreement with VASP."], "caution": "Some of these results are doubtful; see the notes after them.", "values": {"infrared_active_lines": 1, "strongest_line_cm-1": null}, "structure": {"cell": {"a": 5.156}, "sites": [["Nd", "4a", 0, 0, 0], ["N", "4b", 0.5, 0.5, 0.5]], "relaxed_in": "r²SCAN", "starting_structure": "a measured one from the Crystallography Open Database"}, "ground_state": {"method": "r²SCAN", "program": "our DFT code", "energy_above_hull_meV_per_atom": 0, "magnetic_order_without_4f_moments": "none"}, "notes_on_the_results": {"notes": ["In r²SCAN the least direct gap is only 0.22 eV, under our limit of 0.3 eV, below which the response to a field may not be converged. So the spectrum's numbers are only as calculated, and the instability is unsure too. None but the number of lines counts as a value.", "The mode at 189i cm⁻¹ would give the strongest line if its frequency were real.", "The Born charges, as means over directions and each element's atoms, are 5.61 for Nd and −5.61 for N.", "An imaginary frequency means that in r²SCAN the crystal would distort along that vibration. Moving the atoms along the vibration at 189i cm⁻¹ would lower the space group to I4mm, R3m or Imm2, or further, depending on how its components are combined.", "The highest longitudinal wave lies at 367 cm⁻¹.", "The lines are at their harmonic, transverse frequencies, and a negative one is imaginary. Stability away from Γ wasn't calculated. Intensities are areas, averaged over directions and for a mole of the formula as it's written. A relative one has the largest as 100. Only the main shares of the kinetic energy are given.", "The remaining notes are on the crystal's structure and ground state.", "In r²SCAN, a gap as narrow as this crystal's is often half the real one, or less."]}, "run_times": {"this_property": ["Our DFT code, r²SCAN DFPT Γ-point phonons, permittivity and Born charges with their ground state (2 atoms, 10×10×10 k-mesh, 12×12×12 non-uniform k-mesh for the field's response in a reduced basis): 32 s on 4 vCPUs (AMD EPYC)."]}}